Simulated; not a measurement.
{"formula": "Ti8CoCu3", "space_group": "P4/mmm", "property": "altermagnetism and spin splitting", "method": {"name": "r²SCAN", "program": "dft", "known_error": "Its classing of a given order agreed with a second analysis for all 137 antiferromagnets in our tests, so it is as sure as the calculated order and structure."}, "notes": ["The remaining notes are on the crystal's structure and ground state.", "r²SCAN puts the magnetic metals Cr, Fe and Co too low in energy beside many of their compounds, so one that has been made can seem unstable, most of all where that element is among its competing phases.", "r²SCAN can give a metal moments that are too large, or that the real one lacks, and can choose the wrong order."], "caution": "The crystal's structure or ground state is in some doubt; see the notes after the results.", "values": {"is_altermagnet": false, "largest_spin_moment_within_a_sphere_μB": 1.18}, "structure": {"cell": {"a": 2.947, "c": 20.743}, "sites": [["Ti", "2g", 0, 0, 0.1633], ["Ti", "2g", 0, 0, 0.3276], ["Ti", "2h", 0.5, 0.5, 0.0731], ["Ti", "2h", 0.5, 0.5, 0.4181], ["Co", "1a", 0, 0, 0], ["Cu", "1b", 0, 0, 0.5], ["Cu", "2h", 0.5, 0.5, 0.2455]], "relaxed_in": "r²SCAN", "starting_structure": "a calculated one, made by putting other elements into a structure from the Materials Project or the Crystallography Open Database and relaxing it with the learned potential PET-OMat"}, "ground_state": {"method": "r²SCAN", "program": "dft", "energy_above_hull_meV_per_atom": 6, "magnetic_order": "antiferromagnetic", "kind_of_order_is_decided_in_this_method": false}, "notes_on_the_results": {"notes": ["In the calculated order, spins are parallel out to 20.63 Å, and opposed in all of the Co–Co pairs at 20.74 Å and in none at 20.84 Å. The real crystal's pattern can be another.", "It isn't an altermagnet, since a translation takes one spin's atoms to the other's, which makes the two spins' bands the same at every k-point. None of the orders that were searched is one.", "The remaining notes are on the crystal's structure and ground state.", "The magnetic order is undecided, since the lowest states are too close to rank with confidence."]}}